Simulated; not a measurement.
{"formula": "Y2Ag3ScTe6", "space_group": "C2/m", "property": "spin–orbit splittings at the band edges", "method": {"name": "r²SCAN with spin–orbit coupling", "program": "dft", "known_error": "In our tests on 11 semiconductors with no atom heavier than tellurium, r²SCAN's split-off energies were typically 5% under the measured ones (in Carrier and Wei, arXiv:cond-mat/0403409), while its gaps are usually too narrow, and its spin splittings have had only one test against measurement (Sakano et al., arXiv:1205.3005)."}, "notes": ["The bands, and so the gap, were made self-consistent with spin–orbit coupling, with no atom moved.", "The crystal has an inversion, which with time reversal keeps every level twofold, so no band's spins are split.", "Coordinates of k are in the reciprocal axes of the conventional cell.", "The remaining notes are on the crystal's structure and ground state.", "r²SCAN+rVV10 puts Cu's and Ag's filled d levels too high, so such a compound's gap is typically 0.6 to 1.1 eV too narrow, and can close.", "With spin–orbit coupling a gap in r²SCAN+rVV10 is usually too narrow, so it needn't be nearer the real one than the gap without."], "values": {"r²SCAN_gap_without_the_coupling_eV": 0.79, "r²SCAN_gap_with_the_coupling_eV": 0.58, "valence_top_at": "zone-boundary point k = (1, 0, −0.5)", "conduction_bottom_at": "near k = (0.5, 0.5, 0.01)", "valence_spin_splitting_meV": 0, "valence_spin_splitting_coefficient_α_eV_Å": 0, "conduction_spin_splitting_meV": 0, "conduction_spin_splitting_coefficient_α_eV_Å": 0}, "structure": {"cell": {"a": 18.908, "b": 4.291, "c": 8.459, "beta": 102.52}, "sites": [["Ag", "2a", 0, 0, 0], ["Ag", "4i", 0.3103, 0, 0.6953], ["Y", "4i", 0.3303, 0, 0.1885], ["Sc", "2c", 0, 0, 0.5], ["Te", "4i", 0.159, 0, 0.5479], ["Te", "4i", 0.1625, 0, 0.0707], ["Te", "4i", 0.4966, 0, 0.2573]], "relaxed_in": "r²SCAN+rVV10", "starting_structure": "a calculated one from the Alexandria database"}, "ground_state": {"method": "r²SCAN+rVV10", "program": "dft", "energy_above_hull_meV_per_atom": 64, "magnetic_order": "none"}, "notes_on_the_results": {"notes": ["Without the coupling, neither edge is a threefold level that lies clear of the other bands, so no split-off energy is given."]}, "run_times": {"this_property": ["r²SCAN single point, 2 runs (12 atoms): 11 s (36 k-points) and 25 s (135 k-points) on 4 vCPUs (AMD EPYC).", "r²SCAN single point with band energies, 2 runs (12 atoms, 80 k-points): 12 s (bands at 39 k-points) and 19 s (bands at 148 k-points) on 16 vCPUs (AMD EPYC).", "r²SCAN+SOC single point with band energies (12 atoms, 60 k-points, with a search for the band edges over many further k-points): 23 s on 16 vCPUs (AMD EPYC).", "Together these used 17 vCPU-minutes."]}}